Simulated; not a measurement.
{"formula": "Na3LaNp2Te6", "space_group": "C2/m", "property": "effective masses", "method": {"name": "r²SCAN+rVV10 without spin–orbit coupling or phonons, as the bare bands' conductivity masses, averaged over each edge's carriers at 300 K", "program": "The DFT code and BoltzTraP2 26.3.1", "known_error": "We have no test on magnets or on f bands, whose masses depend strongly on the functional."}, "notes": ["A carrier's mass is the harmonic mean over directions.", "The distance to the next band is the least at one k-point, among the states within 0.1 eV of the edge.", "A density-of-states mass is that of one band with both spins which would hold as many carriers.", "The moments are held in their order, which a real crystal may have lost at 300 K. Another order, even of nearly the same energy, can halve or double a heavy mass.", "In reality an actinide's 5f bands are much changed by spin–orbit coupling and by correlation, which are left out, so the figures for any edge that is made of them are only a rough guide.", "Coordinates of k are in the reciprocal axes of the conventional cell.", "The remaining notes are on the crystal's structure and ground state.", "A partly filled 5f shell has several states in r²SCAN, and a calculation can end in one that is up to 0.1 eV per atom above the lowest, with another gap and another ranking of the magnetic orders.", "The ground state's moments on neptunium are the spins alone, without the orbital moments that spin–orbit coupling brings. The real moments on neptunium, and their order, may be quite different, or they may vanish.", "Spin–orbit coupling, which is left out, splits the 5f bands of neptunium, and may change the band gap markedly.", "With moments on an open 5f shell, the gap in r²SCAN+rVV10 was typically one to two thirds of HSE06's in our tests, both without spin–orbit coupling, which may narrow them.", "r²SCAN+rVV10 can choose the wrong magnetic order, or give one to a crystal that really has none."], "caution": "Some of these results are doubtful; see the notes after them.", "values": {"electron_mass_mₑ": 0.46, "electron_masses_by_direction_mₑ": {"along b": 0.34, "at 8° from the normal to the bc plane": 0.5, "at 8° from c": 0.62}, "electron_density_of_states_mass_mₑ": 0.79, "effective_density_of_conduction_states_at_300_K_per_cm3": 1.8e+19, "conduction_bottom_at": "zone-boundary point k = (0, 1, 0)", "distance_to_the_next_conduction_band_of_its_spin_eV": 0.19, "distance_to_the_conduction_bottom_of_the_other_spin_eV": 0.33, "hole_mass_mₑ": 0.83, "hole_masses_by_direction_mₑ": {"at 17° from a": 0.45, "at 17° from the normal to the ab plane": 1.3, "along b": 1.6}, "hole_density_of_states_mass_mₑ": 0.54, "effective_density_of_valence_states_at_300_K_per_cm3": 1e+19, "valence_top_at": "Γ", "distance_to_the_next_valence_band_of_its_spin_eV": 0.13, "distance_to_the_valence_top_of_the_other_spin_eV": 0.95}, "structure": {"cell": {"a": 7.873, "b": 13.666, "c": 7.857, "beta": 109.6}, "sites": [["Na", "2a", 0, 0, 0], ["Na", "4g", 0, 0.3347, 0], ["La", "2d", 0, 0.5, 0.5], ["Np", "4h", 0, 0.1668, 0.5], ["Te", "4i", 0.2421, 0, 0.7431], ["Te", "8j", 0.2498, 0.169, 0.257]], "relaxed_in": "r²SCAN+rVV10", "starting_structure": "a calculated one from the Alexandria database"}, "ground_state": {"method": "r²SCAN+rVV10", "program": "dft", "energy_above_hull_meV_per_atom": 0, "magnetic_order": "ferromagnetic", "kind_of_order_is_decided_in_this_method": false}, "notes_on_the_results": {"notes": ["The gap of these bands, 0.78 eV, is well under HSE06's, 1.30, so their edges may be other states than the real ones, or have other shapes.", "The remaining notes are on the crystal's structure and ground state.", "The magnetic order is undecided, since the lowest states are too close to rank with confidence.", "The gap depends on the order: in r²SCAN+rVV10 and on the same k-points, another state, with opposed spins and no net moment, has a gap that is 0.25 eV wider.", "The magnetic order is in doubt, since the runs that ranked the orders may have filled the orbitals differently."]}, "run_times": {"this_property": ["r²SCAN+rVV10 single point with band energies, 4 runs (12 atoms, 144 k-points, bands at 46 k-points, spin-polarised): 79 s to 16 min each on 16 vCPUs (Intel Xeon), summing to 21 min.", "r²SCAN+rVV10 single point with band energies, 5 runs (12 atoms, 144 k-points, spin-polarised): from 8.0 min (bands at 258 k-points) to 11 min (bands at 282 k-points) on 32 vCPUs (Intel Xeon), summing to 45 min.", "BoltzTraP2, band interpolation and Boltzmann transport (12 atoms, 7 bands, 809 irreducible k-points): 29 s on 4 vCPUs (AMD EPYC).", "Together these used 29 vCPU-hours."]}}